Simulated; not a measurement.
{"formula": "KCoF4", "space_group": "Cmcm", "property": "magnetic ordering temperature, exchange couplings and magnons", "method": {"name": "r²SCAN+U (U = 2.3 eV on Co) fit to collinear orders' energies, with a classical Monte Carlo", "program": "The DFT code and UppASD 6.0.2", "known_error": "On oxides and fluorides with a U it was mostly too low, and came within a quarter of the measured ordering temperature for 7 of 9 in our first test but only 1 of 11 in a second, where it gave 0.1 to 2 times the measured one, and it was far too high for a ferromagnetic iodide."}, "notes": ["The couplings are from the energies of collinear orders, with the relaxed crystal held. 15 runs were made, in cells of up to 24 atoms. The k-meshes have 24 to 48 points.", "The Curie–Weiss temperature is much rougher than an ordering temperature, and can have the wrong sign where couplings compete.", "A coupling's neighbours are the number of such pairs that an atom of its first site has, on average.", "With the same couplings, quantum spins S would have mean-field and Curie–Weiss temperatures (S + 1)/S times as large as these classical ones.", "With a U the couplings and magnons may still be too strong. Classical spins order too low, which can hide that in the temperature.", "The remaining notes are on the crystal's structure and ground state.", "In our tests on five chlorides and bromides, the gap in r²SCAN with a U was up to 1.5 eV too narrow. We have tested no fluoride, whose gap may be several eV too narrow.", "r²SCAN+U can choose the wrong magnetic order, or give one to a crystal that really has none."], "caution": "Some of these results are doubtful; see the notes after them.", "values": {"neel_temperature_K": 179, "mean_field_temperature_K": 444, "curie_weiss_temperature_K": -458, "model_keeps_the_order": true, "magnon_bandwidth_meV": 57, "fastest_magnon_speed_km_per_s": 26, "mean_spins_with_what_they_induce_μB": {"Co": 4.0}, "chief_couplings": [{"pair": "Co–Co", "distance_Å": 3.84, "neighbours": 2, "spins": "opposed", "J_meV": -26.1}, {"pair": "Co–Co", "distance_Å": 3.95, "neighbours": 2, "spins": "opposed", "J_meV": -32.1}, {"pair": "Co–Co", "distance_Å": 5.51, "neighbours": 4, "spins": "parallel", "J_meV": -0.26}, {"pair": "Co–Co", "distance_Å": 6.17, "neighbours": 4, "spins": "half opposed", "J_meV": -0.07}, {"pair": "Co–Co", "distance_Å": 7.68, "neighbours": 2, "spins": "parallel", "J_meV": -0.32}]}, "structure": {"cell": {"a": 3.953, "b": 11.684, "c": 7.676}, "sites": [["K", "4c", 0, 0.2762, 0.25], ["Co", "4a", 0, 0, 0], ["F", "4b", 0, 0.5, 0], ["F", "4c", 0, 0.0378, 0.25], ["F", "8f", 0, 0.153, 0.5484]], "relaxed_in": "r²SCAN+U (U = 2.3 eV on Co)", "starting_structure": "a calculated one, made by putting other elements into a structure from the Materials Project or the Crystallography Open Database and relaxing it with the learned potential PET-OMat"}, "ground_state": {"method": "r²SCAN+U", "program": "dft", "energy_above_hull_meV_per_atom": 9, "magnetic_order": "antiferromagnetic"}, "notes_on_the_results": {"notes": ["They are fitted to E = −Σ J e·e over pairs of unit vectors, so a positive J favours parallel spins. There are 6 couplings, out to 7.7 Å, which take in those of longer bonds. Of the couplings, 1 is too small to tell from none, and taken as none. The fit misses the energies by 0.02 meV per spin, where those energies span 120 meV per spin.", "All of one atom's couplings add up to: Co +115 meV. In such a sum each counts as positive where it favours this order. In the model, parallel spins lie 117 meV per spin above this order, with the structure held.", "In the model this order is stable against every small turn, so no spiral, canting or other order lies lower.", "In one direction its order has next to no stiffness, since its layers or chains are hardly coupled or since couplings cancel, and a lone layer or chain of such spins never quite orders. So the Monte Carlo's figure is only an estimate: the temperature at which the order spreads across the finite sample that was simulated, or across one of its layers. Whether and where the real crystal orders would depend on its anisotropy and on quantum fluctuations, which are left out.", "The magnons are from linear spin-wave theory without anisotropy. The long waves' speed in the slowest direction couldn't be settled.", "The remaining notes are on the crystal's structure and ground state.", "The crystal lies 9 meV per atom above another structure of this formula, one built by analogy with a form of KMnF₄, in space group Pbcm."]}, "run_times": {"this_property": ["r²SCAN+U single point, 15 runs (spin-polarised): from 20 s (12 atoms, 48 k-points) to 55 s (24 atoms, 24 k-points) on 4 vCPUs (Intel Xeon), summing to 10 min.", "UppASD, classical Heisenberg Monte Carlo temperature scan with the model's ground state and spin waves (4 spins and 28 couplings per cell, supercells of some thousands of spins): 84 s on 16 vCPUs (AMD EPYC).", "Together these used 63 vCPU-minutes."]}}